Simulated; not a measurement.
{"formula": "La3Ni13B2", "space_group": "P6/mmm", "property": "magnetic ground state among collinear orders", "method": {"name": "r²SCAN", "program": "dft", "known_error": "On metals of V to Ni other than oxides and halides in our tests, it told rightly whether a magnet has a net moment or is an antiferromagnet in 82 of 96, made strong magnets' net moments 14% too large on average, and gave moments to 13 of 22 that have no magnetic order. Its competing phases and elements may have used any of our builds. Put on one zero, their energies agreed within 0.13 meV per atom in nine of ten, but about one magnetic run in fifty ended in another state."}, "notes": ["The moments are spins alone, and a site's is that within a sphere whose radius is about 0.4 of its atom's shortest bond.", "A label such as La2 counts that element's sites, in the structure's order.", "Plain r²SCAN's moments in the antiferromagnetic metals that we tested were about right where the measured ones are large, but 1 to 2 μB too high where those are about 2 μB or less. Plain r²SCAN also gives moments, small or large, to many metals that have no magnetic order."], "caution": "Some of these results are doubtful; see the notes after them.", "values": {"magnetic_order": "antiferromagnetic", "kind_of_order_is_decided_in_this_method": false, "net_moment_μB_per_formula_unit": 0.0, "site_moments_μB": {"La2": [0.06, -0.06], "Ni1": [0.47, -0.47], "Ni2": [0.28, -0.28], "Ni3": [0.1, -0.1]}, "list_of_orders": [{"order": "the ground state's order (spins opposed in none of the Ni1–Ni1 pairs at 2.52 Å and all of the Ni2–Ni2 pairs at 6.93 Å)", "energy_meV_per_magnetic_atom": -2.5}, {"order": "parallel spins", "energy_meV_per_magnetic_atom": 0}, {"order": "spins opposed in 1/3 of the Ni1–Ni1 pairs at 2.52 Å and all of the Ni2–Ni2 pairs at 6.93 Å (0.3 μB on only 5/7 of the Ni)", "energy_meV_per_magnetic_atom": 15.0}]}, "structure": {"cell": {"a": 5.039, "c": 10.859}, "sites": [["La", "1a", 0, 0, 0], ["La", "2e", 0, 0, 0.3277], ["Ni", "3g", 0.5, 0, 0.5], ["Ni", "4h", "1/3", "2/3", 0.3192], ["Ni", "6i", 0.5, 0, 0.1319], ["B", "2c", "1/3", "2/3", 0]], "relaxed_in": "r²SCAN", "starting_structure": "a calculated one from the Materials Project"}, "ground_state": {"method": "r²SCAN", "program": "dft", "energy_above_hull_meV_per_atom": 5}, "notes_on_the_results": {"notes": ["By their coarse meshes of k-points, the list's energies can be several meV off.", "The magnetic order is undecided, since the lowest states are too close to rank with confidence. One of them has a net moment of 1.9 μB per formula unit, and the values are for another. Spins are parallel out to 6.67 Å, and opposed in all of the Ni2–Ni2 pairs at 6.93 Å and in none at 7.02 Å. The spins form (001) layers 2.0 to 6.9 Å apart, three up and three down. DFT often gives a metal weak moments that the real one lacks, so this one's may not be real.", "This is the lowest state found from 23 collinear starts. The list's distances and energies, per magnetic atom, are from rougher runs with fewer k-points, on the structure relaxed from parallel spins. With the full k-points, and relaxed only where that promised a gain, this state lies 3.1 meV per magnetic atom below parallel spins. Relaxing this order promised next to no gain, so its structure is the one to which the parallel start relaxed. The list leaves out the state without moments, which lies at +19.6. The atoms that count as magnetic here are 54% of the Ni."]}}